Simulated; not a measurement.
{"formula": "Ca2InGa2", "space_group": "Cmmm", "property": "orbital make-up of the electronic states", "method": {"name": "r²SCAN, with Löwdin's projections of the states", "program": "our DFT code", "known_error": "In our tests on 61 crystals, our DFT code and VASP agreed within 0.05 eV on a centre and 1 point on a share nine times in ten, but another choice of orbitals often changes a share by 10 to 60% of itself, and typically moves a centre by 0.1 eV, or by 0.3 for an early metal's d and 0.7 for a metal's p."}, "notes": ["Our DFT code projects the states on free atoms' orbitals, made orthogonal by Löwdin's method, and our own script averages over energy, so counts and shares are approximate.", "A shell's centre is the mean energy of the middle 80% of its filled states, over all its element's atoms, and its marks are the means around their 10% and 90% points. Its count includes its share of the bonds, so a formally empty shell has one too.", "Energies are from the Fermi level, and states are counted down to −17 eV. A shell may have gaps between its marks, so its centre is a mean and needn't be a level. Weight in a distant band can pull a mark far out, and the centre too.", "Densities of states are of both spins, and are converged to about 5%, except beside narrow peaks and in dips. Those at the Fermi level are averaged over about 0.1 eV, so beside a steep edge they take in its tail.", "The rest of the states lies in shells that aren't named, such as most elements' outer s, or in no orbital, as between the atoms. Most metals' empty p shells aren't projected on, so their neighbours' counts and shares take in part of that weight.", "The empty d shell of Ca is projected on for the shares, and not for the counts.", "The d shell of Ca is wide enough to take in part of the neighbours' states, so its weight at the Fermi level can be too high.", "These states are calculated without spin–orbit coupling, which would split In 5p."], "values": {"filled_shells": {"In 5s": {"electrons_per_atom": 1.4, "centre_eV": -5.26, "lower_mark_eV": -7.0, "upper_mark_eV": -2.0}, "In 5p": {"electrons_per_atom": 2.6, "centre_eV": -1.75, "lower_mark_eV": -5.0, "upper_mark_eV": -0.4}, "Ga 4s": {"electrons_per_atom": 1.3, "centre_eV": -6.42, "lower_mark_eV": -8.7, "upper_mark_eV": -2.5}, "Ga 4p": {"electrons_per_atom": 2.6, "centre_eV": -2.49, "lower_mark_eV": -6.6, "upper_mark_eV": -0.5}}, "states_at_the_fermi_level_per_eV_per_atom": 0.41, "mean_states_per_eV_per_atom_in_ranges_from_the_fermi_level": {"−1.5 to 0 eV": 0.51, "−0.3 to 0 eV": 0.42, "0 to 0.3 eV": 0.42, "0 to 1.5 eV": 0.45}, "shares_at_the_fermi_level_percent": {"Ga 4p": 37, "Ca 3d": 33, "In 5p": 21, "Ga 4s": 3, "In 5s": 2, "the rest": 4}, "states_at_the_fermi_level_per_eV_per_atom_of_its_element": {"Ca 3d": 0.34, "In 5s": 0.04, "In 5p": 0.42, "Ga 4s": 0.028, "Ga 4p": 0.38}}, "structure": {"cell": {"a": 4.304, "b": 14.963, "c": 3.785}, "sites": [["Ca", "4i", 0, 0.1224, 0], ["In", "2c", 0.5, 0, 0.5], ["Ga", "4j", 0, 0.2943, 0.5]], "relaxed_in": "r²SCAN", "starting_structure": "a calculated one from the Alexandria database"}, "ground_state": {"method": "r²SCAN", "program": "our DFT code", "energy_above_hull_meV_per_atom": 70, "magnetic_order": "none"}, "notes_on_the_results": {"notes": ["Within 1.5 eV of the Fermi level the density of states, per eV and atom and averaged over about 0.1 eV, is highest (0.60) at −0.80 eV. Within 1.5 eV of the Fermi level it is lowest (0.39) at +1.25 eV."]}, "run_times": {"this_property": ["Our DFT code, r²SCAN single point with density of states, 2 runs (5 atoms, 9×9×9 k-mesh, 4,352-point k-mesh for the density of states): 13 to 18 s each on 16 vCPUs.", "Of these, the runs added for the analysis of the shells (methods run: r²SCAN) used 4.8 vCPU-minutes.", "Of these, the runs added for the analysis of the Fermi level (methods run: r²SCAN) used 3.5 vCPU-minutes.", "A calculation may also rest on runs that weren't added for it."]}}